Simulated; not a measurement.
{"formula": "Ra2P2S6", "space_group": "P2_1/c", "property": "electric field gradients and quadrupole couplings", "method": {"name": "r²SCAN+rVV10", "program": "dft", "known_error": "In our tests on 74 crystals, 83 quadrupole couplings of various elements lay typically 10% from the measured ones, and within 25% four times in five, though small ones can be far off."}, "notes": ["The gradients are for atoms at rest. Vzz is the tensor's principal value of largest size. A coupling is the size of eQVzz/h, for the isotope's tabulated quadrupole moment Q (Stone, IAEA, INDC(NDS)-0833, 2021). A site's number counts its element's sites in the structure's order.", "We haven't compared a gradient at Ra with measurement, so the known error doesn't cover it.", "The values leave out spin–orbit coupling.", "The remaining notes are on the crystal's structure and ground state.", "Nearly all the compounds of Ra from which the hull is built are copies of like elements' compounds, so a missing competing phase is likelier than usual.", "The gap in r²SCAN+rVV10 is typically 20 to 30% too narrow, by our tests."], "caution": "The crystal's structure or ground state is in some doubt; see the notes after the results.", "structure": {"cell": {"a": 6.87, "b": 7.435, "c": 12.483, "beta": 124.52}, "sites": [["Ra", "4e", 0.2201, 0.0711, 0.2471], ["P", "4e", 0.4739, 0.6218, 0.442], ["S", "4e", 0.2792, 0.7098, 0.973], ["S", "4e", 0.2963, 0.541, 0.2543], ["S", "4e", 0.1992, 0.2804, 0.4858]], "relaxed_in": "r²SCAN+rVV10", "starting_structure": "a guess, made by putting other elements into another crystal's structure, with its cell estimated from like compounds, by learned potentials and a fit to DFT's volumes"}, "values": {"sites": {"Ra": {"Vzz_1e21_V_per_m2": 14.1, "asymmetry": 0.38}, "P": {"Vzz_1e21_V_per_m2": -0.82, "asymmetry": 0.33}, "S1": {"Vzz_1e21_V_per_m2": 17.7, "asymmetry": 0.07, "Vzz_axis": "towards a neighbouring P", "isotope": "33S", "quadrupole_coupling_size_MHz": 29.8, "highest_NQR_line_MHz": 14.9}, "S2": {"Vzz_1e21_V_per_m2": 17.5, "asymmetry": 0.14, "Vzz_axis": "towards a neighbouring P", "isotope": "33S", "quadrupole_coupling_size_MHz": 29.4, "highest_NQR_line_MHz": 14.7}, "S3": {"Vzz_1e21_V_per_m2": 17.8, "asymmetry": 0.11, "Vzz_axis": "towards a neighbouring P", "isotope": "33S", "quadrupole_coupling_size_MHz": 29.8, "highest_NQR_line_MHz": 14.9}}}, "ground_state": {"method": "r²SCAN+rVV10", "program": "dft", "energy_above_hull_meV_per_atom": 0, "magnetic_order": "none"}, "notes_on_the_results": {"notes": ["By Löwdin's projections, S1's p orbital along the axis of Vzz holds 1.18 electrons, and the two across it 1.70 each on average; S2's p orbital along the axis of Vzz holds 1.18 electrons, and the two across it 1.70 each on average; S3's p orbital along the axis of Vzz holds 1.18 electrons, and the two across it 1.71 each on average. These counts move charge from anions to cations, so they compare only between sites with like neighbours, and to about 0.03 electron. In our tests such counts followed large changes of a gradient, but not always those of about 10%.", "The remaining notes are on the crystal's structure and ground state.", "The crystal's relaxation moved far from the starting structure."]}, "run_times": {"this_property": ["r²SCAN+rVV10 single point with electric field gradients (20 atoms, 72 k-points): 26 s on 16 vCPUs (Intel Xeon).", "r²SCAN+rVV10 single point (20 atoms, 72 k-points): 36 s on 16 vCPUs (Intel Xeon).", "Together these used 17 vCPU-minutes."]}}